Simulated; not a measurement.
{"material": "amorphous LaAlO₃", "defect": "Si in place of Al", "method": "These results are calculated by density functional theory, in the hybrid HSE06 unless a key names another functional. The film is modelled by 6 periodic cells, with no surface, which were chosen from 8 for a low energy and a wide gap. First the learned potential PET-MAD-S 1.6 quenched them from the melt at about 60 K/ps, with springs to keep hot anions from pairing. r²SCAN then aged each by keeping whichever of over 100 local disturbances lowered it, and r²SCAN+rVV10 relaxed it to zero stress. Plain r²SCAN then relaxed its atoms once more. Each site is a random Al atom of a cell. The film only relaxes about the defect, and isn't melted or annealed with it, so an impurity that was there during growth may be bonded otherwise. Our plane-wave PAW DFT code relaxed each charge at fixed volume and spin, first in r²SCAN (500 eV) from distorted starts and from the neighbouring charges' structures, and then in HSE06 (450 eV) from the best of those, at the k-point (¼, ¼, ¼), with Γ too for the band edges. Spin–orbit coupling and zero-point motion are left out. Charged cells have Kumagai and Oba's correction, and vertical levels that of Gake et al., both in our own code, with the film's dielectric constants from perturbation theory in r²SCAN, at Γ in one to three of its cells.", "known_error": "In our tests, mostly on vacancies, H and main-group guests in oxides and nitrides, a site's thermodynamic level in HSE06 moved by 0.05 eV in VASP at the same structures (root mean square), by 0.2 in a cell four times as large, and by 0.2 with 60% more starts, which moved a mean of six sites by 0.1. Most hardly moved, and a few by 1 eV or more. Those starts moved HSE06's vertical levels by 0.4 eV, and formation energies in both HSE06 and r²SCAN by 0.2, apart from two sites in Si₃N₄. Where we compared them, HSE06's gaps of such cells lay from about 1.5 eV under measured ones (SiO₂ and AlN) to about 1 over (Nb₂O₅), so whether a level near an edge is in a real film's gap isn't settled.", "check_against_measurements": "In HSE06, eleven vertical levels in amorphous oxides were 0.9 eV from measured absorption, photoemission and detrapping energies (root mean square), which misses our bar of 0.6, though an absorption also has the attraction that these leave out. The error in a change was 1.2 eV, against 2.1 for predicting none. HSE06's thermodynamic levels in two silicate glasses failed against redox potentials in melts: under 80% of pairs were in order, and changes were worse than predicting none. A melt compensates each charge and these cells don't, and the errors follow the defect's charge, by about 1 eV for each unit.", "definitions": "A level is the Fermi level at which two relaxed charges are equal in energy, whatever barrier lies between them. A vertical level keeps the atoms of its first charge, and has no attraction between electron and hole. Each method's edges are its own highest filled and lowest empty levels of the same cell with nothing added. They can be tail states, and they and the film's own traps can lie on the miscoordinated atoms that a fast quench leaves. U is the level at which a charge gains an electron less that at which it loses one. It is given only at sites where every carrier is on or beside the defect, and the spin on the Si changes in both steps with no bond between anions made or broken, so its mean needn't be the difference of the mean levels. A carrier counts as spread if under about half of it lies in a sphere of 15 atoms' volume. So small a cell can't hold a shallow, hydrogen-like state. A state with no unpaired electron is spin-restricted. Each method has its own state of each charge, which is the lowest that it found, except that one with a spread carrier has to be 0.7 eV lower to count, and one with a carrier trapped elsewhere 0.5 eV. Charges that weren't tried can be lower, as the film itself can trap further carriers. A bond is any contact within 0.45 Å of the covalent radii's sum that no third atom bridges at over 80°. Formation energies have the Fermi level at the method's own valence edge, and exchange atoms with Si and fcc Al. They leave out what the glass itself gained, where undoing the defect shows a gain. If the Si held all the change, its formal valence would be the charge plus 3. An atom's spin or share is that in its Voronoi cell.", "charges_tried": ["+1", "0", "−1"], "site": "2 of 6", "place_angstrom": [4.79, 3.87, 7.69], "bonds_of_the_Al_that_was_there_in_r2scan": "O at 1.74, O at 1.75, O at 1.76, O at 1.77 Å", "the_host_cells_atoms_by_number_of_bonds_in_r2scan": {"Al": {"4": 21}, "La": {"6": 4, "7": 9, "8": 5, "9": 3}, "O": {"3": 17, "4": 43, "5": 3}}, "structure_before_relaxing_made_from_the_r2scan_host": {"lattice_angstrom": [[11.411, -0.065, 0.473], [-0.072, 11.292, -0.058], [0.481, -0.054, 11.593]], "positions_angstrom": {"Al1": [11.92, 5.52, 1.99], "Al2": [7.65, 8.76, 8.84], "Al3": [3.62, 9.73, 10.02], "Al4": [2.26, 4.85, 5.57], "Al5": [9.8, 1.09, 1.59], "Al6": [2.15, 7.43, 3.64], "Al7": [1.24, 0.4, 2.74], "Al8": [10.94, 6.61, 10.83], "Al9": [7.54, 11.59, 9.66], "Al10": [1.24, 2.41, 1.08], "Al11": [5.51, 10.56, 7.52], "Al12": [8.91, 5.59, 6.35], "Al13": [5.72, 2.47, 2.83], "Al14": [5.04, 7.95, 3.65], "Al15": [11.21, 4.38, 7.81], "Al16": [11.03, 9.11, 3.89], "Al17": [5.98, 10.92, 4.45], "Al18": [9.51, 6.64, 3.52], "Al19": [9.07, 0.08, 4.43], "Al20": [2.03, 7.95, 8.75], "La21": [8.03, 2.12, 7.08], "La22": [11.22, 7.58, 7.05], "La23": [10.89, 3.4, 4.6], "La24": [10.33, 2.48, 10.2], "La25": [11.61, 0.79, 6.89], "La26": [2.59, 9.81, 5.88], "La27": [4.68, 11.22, 0.88], "La28": [6.4, 4.93, 4.74], "La29": [2.49, 4.85, 9.91], "La30": [4.94, 7.1, 7.62], "La31": [2.52, 1.21, 9.29], "La32": [8.25, 9.52, 1.08], "La33": [7.91, 5.55, 9.33], "La34": [8.18, 4.66, 1.39], "La35": [7.71, 8.44, 5.52], "La36": [4.89, 7.22, 0.02], "La37": [5.85, 3.12, 10.69], "La38": [0.9, 8.65, 0.45], "La39": [3.65, 1.87, 5.25], "La40": [10.57, 10.08, 9.61], "La41": [3.56, 4.71, 2.23], "O42": [9.11, 0.75, 8.87], "O43": [8.82, 0.12, 2.7], "O44": [9.65, 6.81, 5.29], "O45": [10.56, 2.89, 7.22], "O46": [4.68, 3.48, 3.88], "O47": [9.83, 9.89, 4.88], "O48": [9.22, 5.48, -0.69], "O49": [0.68, 5.33, 6.11], "O50": [7.92, 3.22, 9.22], "O51": [4.08, 0.08, 10.56], "O52": [10.43, 5.29, 2.9], "O53": [11.34, 1.49, 2.53], "O54": [7.36, 6.26, 6.75], "O55": [5.52, 7.23, 5.2], "O56": [8.68, 4.12, 5.49], "O57": [3.75, 9.01, 11.64], "O58": [9.81, 11.26, 0.18], "O59": [1.78, 3.25, 4.93], "O60": [10.53, 8.25, 11.41], "O61": [6.6, 7.56, 9.55], "O62": [9.93, 1.41, 5.13], "O63": [9.84, 5.5, 7.81], "O64": [6.07, 9.25, 0.84], "O65": [1.69, 0.32, 4.42], "O66": [11.75, 6.11, 0.35], "O67": [5.41, 0.83, 3.42], "O68": [0.8, 8.3, 4.4], "O69": [10.1, 8.11, 2.78], "O70": [1.58, 6.9, 2.04], "O71": [3.97, 3.02, 9.0], "O72": [4.21, 9.69, 8.34], "O73": [3.37, 7.13, 9.54], "O74": [4.88, 10.88, 5.86], "O75": [2.4, 1.2, 1.7], "O76": [0.5, 7.11, 8.93], "O77": [2.4, 7.83, 7.04], "O78": [4.92, 2.62, 1.3], "O79": [9.18, 8.35, 8.1], "O80": [8.06, 9.93, 10.06], "O81": [2.54, 0.83, 6.97], "O82": [7.84, 6.34, 3.25], "O83": [6.92, 0.94, 11.19], "O84": [3.41, 8.65, 3.8], "O85": [6.45, 0.52, 8.38], "O86": [5.79, 3.03, 6.52], "O87": [11.96, 4.01, 9.31], "O88": [1.6, 2.62, 10.98], "O89": [6.64, 9.19, 7.42], "O90": [9.86, 2.6, 12.53], "O91": [7.56, -0.02, 5.32], "O92": [5.54, 5.1, 8.67], "O93": [6.94, 5.09, 11.51], "O94": [2.67, 5.9, 4.26], "O95": [6.22, 9.33, 3.75], "O96": [4.9, 6.7, 2.41], "O97": [0.39, 9.89, 7.0], "O98": [1.85, 9.47, 9.71], "O99": [3.58, 5.05, -0.03], "O100": [11.72, 0.84, 9.28], "O101": [1.25, 4.02, 1.84], "O102": [11.96, 10.05, 2.72], "O103": [3.56, 4.73, 6.75], "O104": [7.18, 3.36, 3.02], "Si105": [4.79, 3.87, 7.69]}}, "gap_in_hse06_ev": 5.29, "gap_in_r2scan_ev": 4.23, "levels": [{"charges": "+1/0", "above_valence_edge_in_hse06_ev": 4.8, "below_conduction_edge_in_hse06_ev": 0.49, "above_valence_edge_in_r2scan_ev": 3.96, "notes_on_hse06": ["Here a carrier lies mainly on the film's atoms beyond the defect's first neighbours at charge 0, in a trap that the film has anyway or that the defect made."]}, {"charges": "0/−1", "above_valence_edge_in_hse06_ev": 3.96, "below_conduction_edge_in_hse06_ev": 1.34, "above_valence_edge_in_r2scan_ev": 3.17, "notes_on_hse06": ["Here a carrier lies mainly on the film's atoms beyond the defect's first neighbours at charge 0, in a trap that the film has anyway or that the defect made."]}, {"charges": "+1/−1", "above_valence_edge_in_hse06_ev": 4.38, "below_conduction_edge_in_hse06_ev": 0.92, "above_valence_edge_in_r2scan_ev": 3.56}], "vertical_levels": [{"from_charge": "−1", "to_charge": "0", "above_valence_edge_in_hse06_ev": 1.29, "below_conduction_edge_in_hse06_ev": 4.01}], "states_in_hse06": [{"charge": "+1", "unpaired_electrons": 0, "lowest_of_the_charges_tried_at_fermi_levels": "below 4.38 eV", "formation_energy_in_r2scan_ev": -2.27, "correction_included_in_hse06_ev": 0.12, "bonds_of_the_added_Si": "O at 1.62, O at 1.62, O at 1.64, O at 1.65 Å", "unpaired_electrons_tried_in_either_method": [0], "starts": {"HSE06": 1, "r²SCAN": 7}, "largest_force_ev_per_angstrom": 0.041, "relaxed_positions_of_atoms_that_moved_over_0.15_angstrom": {"La39": [3.54, 1.79, 5.13], "O48": [9.15, 5.67, -0.63], "O49": [0.76, 5.34, 6.25], "O58": [9.72, 11.37, 0.12], "O60": [10.62, 8.36, 11.44], "O71": [3.96, 3.1, 8.84], "O86": [5.68, 3.08, 6.64], "O88": [1.78, 2.63, 11.0], "O92": [5.55, 5.03, 8.53]}}, {"charge": "0", "unpaired_electrons": 1, "carriers": "some trapped elsewhere in the film", "formation_energy_in_r2scan_ev": 1.69, "bonds_of_the_added_Si": "O at 1.62, O at 1.62, O at 1.63, O at 1.65 Å", "atoms_with_most_spin": [{"atom": "La32", "spin": 0.25, "from_the_added_atom_angstrom": 8.4, "bonds": "O at 2.21, O at 2.56, O at 2.56, O at 2.58, O at 2.75, O at 2.95 Å"}, {"atom": "La36", "spin": 0.15, "from_the_added_atom_angstrom": 5.3, "bonds": "O at 2.42, O at 2.42, O at 2.44, O at 2.47, O at 2.70, O at 2.71, O at 3.12 Å"}, {"atom": "La34", "spin": 0.11, "from_the_added_atom_angstrom": 6.6, "bonds": "O at 2.28, O at 2.33, O at 2.42, O at 2.48, O at 2.63, O at 2.78 Å"}], "other_minima": [{"uncorrected_energy_over_this_in_hse06_ev": 0.51, "unpaired_electrons": 1, "carriers": "on or beside the defect"}], "unpaired_electrons_tried_in_either_method": [1], "starts": {"HSE06": 3, "r²SCAN": 13}, "largest_force_ev_per_angstrom": 0.017, "relaxed_positions_of_atoms_that_moved_over_0.15_angstrom": {"La36": [5.08, 7.34, 0.1], "La39": [3.54, 1.79, 5.12], "O48": [9.33, 5.38, -0.74], "O60": [10.68, 8.29, 11.4], "O64": [6.02, 9.43, 0.87], "O71": [3.97, 3.11, 8.83], "O79": [9.22, 8.26, 8.23], "O82": [7.84, 6.35, 3.45], "O86": [5.67, 3.05, 6.63], "O87": [12.04, 3.84, 9.29], "O92": [5.58, 5.01, 8.5]}}, {"charge": "−1", "unpaired_electrons": 0, "carriers": "on or beside the defect", "lowest_of_the_charges_tried_at_fermi_levels": "above 4.38 eV", "formation_energy_in_r2scan_ev": 4.86, "correction_included_in_hse06_ev": 0.03, "bonds_of_the_added_Si": "O at 1.67, O at 1.67, O at 1.71, La at 3.54 Å", "unpaired_electrons_tried_in_either_method": [0, 2], "starts": {"HSE06": 1, "r²SCAN": 21}, "largest_force_ev_per_angstrom": 0.028, "relaxed_positions_of_atoms_that_moved_over_0.15_angstrom": {"Al3": [3.57, 9.91, 9.9], "Al5": [10.16, 1.26, 1.46], "Al8": [10.92, 6.8, 10.9], "Al10": [1.62, 2.47, 0.71], "Al15": [11.35, 4.3, 7.96], "La24": [10.24, 2.3, 10.27], "La27": [4.59, 11.34, 0.78], "La29": [2.54, 5.07, 10.11], "La31": [2.38, 1.52, 9.2], "La32": [8.26, 9.8, 1.06], "La36": [4.98, 7.46, 0.08], "O43": [9.04, 0.19, 2.62], "O45": [10.73, 2.87, 7.2], "O48": [9.1, 5.8, -0.59], "O49": [0.94, 5.36, 6.47], "O51": [3.95, 0.27, 10.36], "O53": [11.27, 1.59, 2.94], "O57": [3.8, 9.18, 11.51], "O58": [9.53, 11.42, 0.01], "O60": [10.63, 8.46, 11.48], "O62": [9.76, 1.42, 5.31], "O64": [6.03, 9.5, 0.89], "O71": [3.18, 2.97, 10.96], "O83": [6.83, 0.95, 11.04], "O86": [5.84, 3.19, 6.62], "O87": [12.06, 3.82, 9.49], "O88": [0.75, 1.73, 11.45], "O92": [5.21, 4.81, 8.73], "O93": [6.91, 4.94, 11.46], "O99": [3.55, 5.68, 0.13], "O101": [1.37, 4.1, 1.5], "O103": [3.85, 4.87, 6.53], "Si105": [4.6, 3.75, 7.59]}}]}